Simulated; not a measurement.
{"formula": "SrCaS2", "space_group": "P4/mmm", "property": "Bader charges", "method": {"name": "r²SCAN+rVV10, with Bader's analysis of the density", "program": "our DFT code", "known_error": "In our tests on over 100 crystals, our DFT code's and VASP's mean charges of an element differed by 0.01 e in the median, and by about 0.3 e at most, in perchlorates, where our DFT code's match a calculation with all the electrons."}, "notes": ["A Bader charge is not an oxidation state: in a salt it's usually smaller, and in an alloy it also counts how the atoms share the space.", "Our own script averages the atoms' charges, and gives any maximum of the density on a bond between two like atoms of a non-metal or metalloid to those atoms.", "The remaining notes are on the crystal's structure and ground state.", "The gap in r²SCAN+rVV10 is typically 20 to 30% too narrow, by our tests."], "caution": "The crystal's structure or ground state is in some doubt; see the notes after the results.", "structure": {"cell": {"a": 4.144, "c": 5.858}, "sites": [["Sr", "1a", 0, 0, 0], ["Ca", "1d", 0.5, 0.5, 0.5], ["S", "1b", 0, 0, 0.5], ["S", "1c", 0.5, 0.5, 0]], "relaxed_in": "r²SCAN+rVV10", "starting_structure": "a calculated one from the Materials Project"}, "values": {"mean_charges_e": {"Sr": 1.5, "Ca": 1.54, "S": -1.52}, "mean_basin_volumes_Å3": {"Sr": 17.8, "Ca": 14.1, "S": 34.3}}, "ground_state": {"method": "r²SCAN+rVV10", "program": "our DFT code", "energy_above_hull_meV_per_atom": 32, "magnetic_order": "none"}, "notes_on_the_results": {"notes": ["The remaining notes are on the crystal's structure and ground state.", "Another structure of this formula, one from Alexandria in space group R-3m, lies 20 meV per atom below the crystal."]}, "run_times": {"this_property": ["Our DFT code, r²SCAN+rVV10 single point with Bader charges (4 atoms, 392 k-points): 6 s on 4 vCPUs (AMD EPYC)."]}}